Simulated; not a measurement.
{"material": "HfO2 with Si on 3.12% of the cation sites and uncompensated vacancies on 3.12% of the O sites, stress-free", "series": ["HfO2 with 1 Si on cation sites and n uncompensated anion vacancies, in a cell of 32 formula units, stress-free: the number n changes", "Fluorite oxides with 1 Si on cation sites and 2 uncompensated anion vacancies, in a cell of 32 formula units, stress-free: the host changes", "HfO2 with 1 X on cation sites and 2 uncompensated anion vacancies, in a cell of 32 formula units, stress-free: the element X changes", "HfO2 with n Si on cation sites and 2 uncompensated anion vacancies, in a cell of 32 formula units, stress-free: the number n changes"], "method": "Plane-wave PAW DFT in our DFT code, with static nuclei, in a neutral periodic cell of 32 formula units, Hf31SiO62. Structures were searched with the learned potential PET-MAD, which also proposed the steps, and relaxed on r²SCAN+rVV10's forces at the k-point (¼, ¼, ¼). Values in r²SCAN, PBEsol and LDA are each relaxed again in that functional, on its own lattice, and HSE06's are single points on the r²SCAN+rVV10 structures. Energies, gaps and charges are taken on four k-points that include Γ, after a search for lower electronic states, which also tries spin in the main method, and in the others if the gap is narrow. A gap is between the last filled and the first empty level there, a defect's included. The smooth cutoff is centred at 570 eV, or 510 eV in HSE06. The cell's edges are free and its angles held, but for the monoclinic phase's own. The polar phase's long axis is a, its polar and spacer layers alternate along b, and its polar axis is c. Space groups are those of the pure oxides. Each phase was tested for a plateau by relaxing its atoms further, towards 0.001 eV/Å, and then its cell if they moved, and any fall of over 0.5 meV per formula unit was kept. The cations are in one fixed quasi-random arrangement. Coordinations are Hoppe's effective ones, with their weighted bond lengths. Uncompensated vacancies were put in one at a time, and r²SCAN+rVV10 tried each on every distinct site of each stress-free phase. The search for the tetragonal phase leans against forms in which Hf and Zr lose their eighth bond, and of two searches for a sevenfold phase, one that keeps it whole is preferred to one that half collapses. Two cells' levels are lined up by the mean electrostatic potential at their O atoms. There is no vibrational, surface or interface energy.", "known_errors": ["The checks against measurements give mean differences, for r²SCAN+rVV10 unless another method is named. Our marks were set beforehand. A value's is in brackets, and changes between compositions or stresses have to be within 50% of their size, with 80% going the right way.", "The polar phase's lattice constants, against measured ones of HfO2 with Ce, Y or Zr and of ZrO2: 0.6% off on 16 values (mark 1%). This met our marks.", "The HSE06 gap, against a film of Hf0.5Zr0.5O2: 6% too high on 1 value (mark 10%). This met our marks.", "The tetragonal phase's energy over the monoclinic's at 0 K, against the heats of that change in hot HfO2 and ZrO2: 28% too high on 2 values (mark 30%); the change is 98% off. This missed our marks.", "Whether the dopants with which one lab found a high remanent polarisation (Y, La, Sr, Ba, Nd, Sm and Er) favour polar over monoclinic HfO2, at 6.25%, more than those with a low one (Al, Ga, In, Mg, Co and Ni): 42 of 42 pairs go the right way. This met our marks. The order within either group wasn't tested.", "Which way HfO2's phases move with more Y, Sr, Ba, Mg or Ce, against experiment: 5 of 6 go the right way. This met our marks. The wrong one is Mg's.", "Other dopants weren't checked, nor the effects of vacancies or strain.", "VASP's r²SCAN+rVV10 differs by 6% on 23 energies (of 36 meV per formula unit on average).", "In undoped crystals, on 33 energies (of 47 meV per formula unit on average), the differences from the RPA are 6% for r²SCAN+rVV10, 33% for r²SCAN, 13% for PBEsol, 35% for LDA and 50% for HSE06.", "A doped cell's stress-free phases are searched twice, the second time harder. So a lower form may remain.", "Another quasi-random arrangement of the dopants changed 84 energies between phases by 24% on average, and 28 meV per formula unit at most."], "energy_over_the_polar_phase_meV_per_formula_unit": {"monoclinic (P2₁/c)": {"r²SCAN+rVV10": -58.3, "r²SCAN": -79.1, "PBEsol": -74.0, "LDA": -59.5, "HSE06": -87.3, "methods_agree_on_the_sign": "yes"}, "antipolar orthorhombic (Pbca)": {"r²SCAN+rVV10": -26.3, "r²SCAN": -26.1, "PBEsol": -25.4, "LDA": -24.0, "HSE06": -23.3, "methods_agree_on_the_sign": "yes"}, "tetragonal (P4₂/nmc)": {"r²SCAN+rVV10": 35.0, "r²SCAN": 33.6, "PBEsol": 35.6, "LDA": 28.0, "HSE06": 30.1, "methods_agree_on_the_sign": "yes"}, "non-polar orthorhombic (Pbcn)": {"r²SCAN+rVV10": 74.4, "r²SCAN": 31.0, "PBEsol": 70.1, "HSE06": 10.7, "methods_agree_on_the_sign": "yes among these, but there is no value in LDA"}}, "lowest_of_these": {"r²SCAN+rVV10": "monoclinic", "r²SCAN": "monoclinic", "PBEsol": "monoclinic", "LDA": "monoclinic", "HSE06": "monoclinic"}, "changes": {"from": "HfO2 with Si on 3.12% of the cation sites, stress-free", "the monoclinic (P2₁/c) phase's energy over the polar phase's, in meV per formula unit": {"r²SCAN+rVV10": -16.0, "r²SCAN": -19.7, "PBEsol": -15.4, "LDA": -10.7, "HSE06": -18.9, "methods_agree_on_the_sign": "yes"}, "the antipolar orthorhombic (Pbca) phase's energy over the polar phase's, in meV per formula unit": {"r²SCAN+rVV10": -19.6, "r²SCAN": -24.9, "PBEsol": -22.1, "LDA": -17.6, "HSE06": -25.3, "methods_agree_on_the_sign": "yes"}, "the tetragonal (P4₂/nmc) phase's energy over the polar phase's, in meV per formula unit": {"r²SCAN+rVV10": 6.9, "r²SCAN": 12.4, "PBEsol": 5.2, "LDA": 5.4, "HSE06": 4.6, "methods_agree_on_the_sign": "yes", "note": "The other case's record lists a doubt on this."}, "the non-polar orthorhombic (Pbcn) phase's energy over the polar phase's, in meV per formula unit": {"r²SCAN+rVV10": 30.3, "r²SCAN": 26.2, "PBEsol": 27.4, "HSE06": 28.0, "methods_agree_on_the_sign": "yes among these, but there is no value in LDA"}, "the polar phase's gap, in eV": {"r²SCAN+rVV10": -3.4, "r²SCAN": -3.43, "PBEsol": -3.13, "LDA": -3.17, "HSE06": -3.97, "methods_agree_on_the_sign": "yes"}, "the polar phase's last filled and first empty levels, in eV": {"HSE06": [3.73, -0.25]}}, "phases": {"polar orthorhombic (Pca2₁)": {"search": "The last vacancy had 63 distinct sites, and r²SCAN+rVV10 refined 6.", "r²SCAN+rVV10": {"a_b_c_A": [5.229, 4.997, 5.005], "volume_per_cation_site_A3": 32.69, "by_element": {"Si": {"coordination": 5.4, "bond_A": 1.81, "bader_charge_e": 3.3}, "Hf": {"coordination": 6.5, "bond_A": 2.126, "bader_charge_e": 2.65}, "O": {"coordination": 3.3, "bond_A": 2.106, "bader_charge_e": -1.38}}, "mean_anion_shifts_from_fluorite_A": {"tetragonal_along_a": 0.373, "polar_along_c": 0.284, "antipolar_along_c": 0.297}, "rms_shift_from_the_pure_phase_A": 0.12}, "r²SCAN": {"a_b_c_A": [5.245, 5.009, 5.021]}, "PBEsol": {"a_b_c_A": [5.226, 4.997, 5.004]}, "LDA": {"a_b_c_A": [5.179, 4.957, 4.958]}, "gap_eV": {"r²SCAN+rVV10": 1.5, "r²SCAN": 1.5, "PBEsol": 1.17, "LDA": 1.1, "HSE06": 2.1}, "lowest_sites_found": [{"what": "anion vacancy", "bonded_sites": ["Hf", "Hf", "Hf", "Hf"], "nearest_dopant_A": 4.6, "nearest_vacancy_A": 2.6}, {"what": "anion vacancy", "bonded_sites": ["Hf", "Hf", "Hf", "Si"], "nearest_dopant_A": 2.2, "nearest_vacancy_A": 2.6}]}, "monoclinic (P2₁/c)": {"search": "The last vacancy had 63 distinct sites, and r²SCAN+rVV10 refined 6.", "r²SCAN+rVV10": {"a_b_c_A": [5.28, 5.107, 5.152], "angles_deg": [90.0, 90.0, 99.6], "volume_per_cation_site_A3": 34.25, "by_element": {"Si": {"coordination": 2.0, "bond_A": 1.749, "bader_charge_e": 0.91}, "Hf": {"coordination": 6.6, "bond_A": 2.12, "bader_charge_e": 2.7}, "O": {"coordination": 3.4, "bond_A": 2.113, "bader_charge_e": -1.37}}}, "r²SCAN": {"a_b_c_A": [5.31, 5.129, 5.152], "angles_deg": [90.0, 90.0, 99.7]}, "PBEsol": {"a_b_c_A": [5.284, 5.109, 5.149], "angles_deg": [90.0, 90.0, 99.9]}, "LDA": {"a_b_c_A": [5.23, 5.06, 5.115], "angles_deg": [90.0, 90.0, 99.8]}, "gap_eV": {"r²SCAN+rVV10": 1.63, "r²SCAN": 1.64, "PBEsol": 1.39, "LDA": 1.34, "HSE06": 2.11}, "last_filled_and_first_empty_levels'_shifts_from_the_polar_phase_eV": {"HSE06": [-0.5, -0.49]}, "lowest_sites_found": [{"what": "anion vacancy", "bonded_sites": ["Hf", "Hf", "Hf", "Si"], "nearest_dopant_A": 2.1, "nearest_vacancy_A": 3.0}, {"what": "anion vacancy", "bonded_sites": ["Hf", "Hf", "Si"], "nearest_dopant_A": 2.1, "nearest_vacancy_A": 3.0}]}, "antipolar orthorhombic (Pbca)": {"search": "The last vacancy had 63 distinct sites, and r²SCAN+rVV10 refined 6.", "r²SCAN+rVV10": {"a_b_c_A": [5.221, 4.975, 5.054], "volume_per_cation_site_A3": 32.82, "by_element": {"Si": {"coordination": 2.0, "bond_A": 1.776, "bader_charge_e": 0.84}, "Hf": {"coordination": 6.7, "bond_A": 2.13, "bader_charge_e": 2.71}, "O": {"coordination": 3.4, "bond_A": 2.12, "bader_charge_e": -1.37}}}, "r²SCAN": {"a_b_c_A": [5.233, 4.991, 5.069]}, "PBEsol": {"a_b_c_A": [5.218, 4.975, 5.052]}, "LDA": {"a_b_c_A": [5.175, 4.932, 5.007]}, "gap_eV": {"r²SCAN+rVV10": 1.81, "r²SCAN": 1.78, "PBEsol": 1.5, "LDA": 1.47, "HSE06": 2.38}, "last_filled_and_first_empty_levels'_shifts_from_the_polar_phase_eV": {"HSE06": [-0.48, -0.19]}, "lowest_sites_found": [{"what": "anion vacancy", "bonded_sites": ["Hf", "Hf", "Si"], "nearest_dopant_A": 2.2, "nearest_vacancy_A": 3.0}, {"what": "anion vacancy", "bonded_sites": ["Hf", "Hf", "Si"], "nearest_dopant_A": 2.0, "nearest_vacancy_A": 3.0}]}, "tetragonal (P4₂/nmc)": {"search": "The last vacancy had 63 distinct sites, and r²SCAN+rVV10 refined 6.", "r²SCAN+rVV10": {"a_b_c_A": [5.151, 5.036, 5.034], "volume_per_cation_site_A3": 32.65, "by_element": {"Si": {"coordination": 4.0, "bond_A": 1.67, "bader_charge_e": 3.3}, "Hf": {"coordination": 6.4, "bond_A": 2.133, "bader_charge_e": 2.66}, "O": {"coordination": 3.2, "bond_A": 2.101, "bader_charge_e": -1.38}}, "rms_shift_from_the_pure_phase_A": 0.18, "share_of_Hf_and_Zr_with_eight_bonds_of_those_that_vacancies_allow": 0.99}, "r²SCAN": {"a_b_c_A": [5.195, 5.065, 5.05]}, "PBEsol": {"a_b_c_A": [5.139, 5.035, 5.033]}, "LDA": {"a_b_c_A": [5.066, 4.995, 4.994]}, "gap_eV": {"r²SCAN+rVV10": 1.78, "r²SCAN": 1.85, "PBEsol": 1.45, "LDA": 1.35, "HSE06": 2.45}, "last_filled_and_first_empty_levels'_shifts_from_the_polar_phase_eV": {"HSE06": [-0.41, -0.06]}, "lowest_sites_found": [{"what": "anion vacancy", "bonded_sites": ["Hf", "Hf", "Hf", "Hf"], "nearest_dopant_A": 4.1, "nearest_vacancy_A": 6.0}, {"what": "anion vacancy", "bonded_sites": ["Hf", "Hf", "Hf", "Hf"], "nearest_dopant_A": 4.1, "nearest_vacancy_A": 6.0}]}, "non-polar orthorhombic (Pbcn)": {"search": "The last vacancy had 63 distinct sites, and r²SCAN+rVV10 refined 6.", "r²SCAN+rVV10": {"a_b_c_A": [5.688, 4.903, 5.169], "volume_per_cation_site_A3": 36.03, "by_element": {"Si": {"coordination": 2.0, "bond_A": 1.785, "bader_charge_e": 1.01}, "Hf": {"coordination": 5.7, "bond_A": 2.076, "bader_charge_e": 2.71}, "O": {"coordination": 2.9, "bond_A": 2.069, "bader_charge_e": -1.37}}}, "r²SCAN": {"a_b_c_A": [5.732, 4.898, 5.194]}, "PBEsol": {"a_b_c_A": [5.692, 4.905, 5.167]}, "gap_eV": {"r²SCAN+rVV10": 1.53, "r²SCAN": 1.44, "PBEsol": 1.25, "HSE06": 1.99}, "last_filled_and_first_empty_levels'_shifts_from_the_polar_phase_eV": {"HSE06": [-0.24, -0.34]}, "lowest_sites_found": [{"what": "anion vacancy", "bonded_sites": ["Hf", "Hf", "Si"], "nearest_dopant_A": 2.1, "nearest_vacancy_A": 3.1}, {"what": "anion vacancy", "bonded_sites": ["Hf", "Hf", "Si"], "nearest_dopant_A": 2.0, "nearest_vacancy_A": 3.1}]}}, "r²SCAN+rVV10_structure_of_the_polar_phase": {"cell_A": [[10.458, 0.0, 0.0], [0.0, 9.993, 0.0], [0.0, 0.0, 10.01]], "fractional_positions": {"Si": "0.0305 0.9911 0.0123", "Hf": "0.0172 0.0112 0.4964; 0.9848 0.2325 0.2344; 0.9729 0.2383 0.7546; 0.0161 0.5083 0.9992; 0.0125 0.5030 0.5033; 0.9848 0.7412 0.2513; 0.9836 0.7463 0.7515; 0.2369 0.0088 0.2464; 0.2222 0.0070 0.7574; 0.2713 0.2496 0.0106; 0.2668 0.2393 0.5021; 0.2329 0.5098 0.2548; 0.2318 0.5079 0.7472; 0.2668 0.7390 0.0017; 0.2630 0.7423 0.5018; 0.5120 0.0122 0.9940; 0.5152 0.0098 0.5014; 0.4890 0.2420 0.2517; 0.4840 0.2401 0.7519; 0.5194 0.5126 0.9985; 0.5163 0.5087 0.5009; 0.4855 0.7409 0.2517; 0.4819 0.7427 0.7487; 0.7325 0.0059 0.2434; 0.7303 0.0172 0.7512; 0.7633 0.2384 0.9886; 0.7697 0.2415 0.4939; 0.7369 0.5059 0.2487; 0.7345 0.5118 0.7480; 0.7681 0.7504 0.0006; 0.7670 0.7442 0.5014", "O": "0.1355 0.1345 0.1118; 0.1197 0.1466 0.3695; 0.1310 0.1464 0.6296; 0.0614 0.1001 0.8770; 0.0717 0.4040 0.1756; 0.1852 0.4115 0.4359; 0.0630 0.4110 0.6848; 0.1815 0.4037 0.9260; 0.1336 0.6430 0.1270; 0.1149 0.6427 0.3769; 0.1312 0.6449 0.6260; 0.1174 0.6460 0.8774; 0.0618 0.9126 0.1687; 0.1813 0.9092 0.4231; 0.0674 0.9060 0.6701; 0.1776 0.9128 0.9466; 0.3873 0.1064 0.1283; 0.3683 0.1032 0.3759; 0.3806 0.1027 0.6283; 0.3528 0.1112 0.8788; 0.3183 0.3390 0.1876; 0.4355 0.3372 0.4335; 0.3166 0.3391 0.6824; 0.4404 0.3368 0.9379; 0.3843 0.6038 0.1261; 0.3664 0.6057 0.3767; 0.3815 0.6063 0.6248; 0.3674 0.6016 0.8756; 0.3154 0.8365 0.1841; 0.4338 0.8386 0.4356; 0.3097 0.8397 0.6871; 0.4307 0.8403 0.9305; 0.6351 0.1439 0.1164; 0.6201 0.1443 0.3727; 0.6305 0.1518 0.6281; 0.5682 0.4117 0.1804; 0.6830 0.4091 0.4287; 0.5650 0.4138 0.6843; 0.6846 0.4111 0.9261; 0.6368 0.6458 0.1233; 0.6180 0.6441 0.3744; 0.6324 0.6462 0.6240; 0.6182 0.6520 0.8747; 0.5653 0.9102 0.1806; 0.6839 0.9126 0.4299; 0.5630 0.9128 0.6825; 0.6859 0.9222 0.9353; 0.8991 0.0908 0.0898; 0.8703 0.1013 0.3625; 0.8793 0.1012 0.6248; 0.8186 0.3312 0.1814; 0.9366 0.3347 0.4232; 0.8187 0.3493 0.6657; 0.9314 0.3393 0.9305; 0.8860 0.6036 0.1263; 0.8664 0.6044 0.3767; 0.8840 0.6100 0.6269; 0.8678 0.6143 0.8782; 0.8151 0.8350 0.1857; 0.9342 0.8407 0.4305; 0.8146 0.8403 0.6872; 0.9397 0.8644 0.9385"}}, "notes_on_the_results": {"doubts": ["Of the Hf and Zr that could have eight bonds in the tetragonal cell, fewer keep them in r²SCAN (39%) than in r²SCAN+rVV10 (99%). So that cell has distorted there, and part of the difference between the functionals is one of structure.", "In LDA, the Pbcn phase relaxed to a structure nearer to the polar phase. It ended 0.08 Å rms from the pure polar phase, with 0 atoms over 0.7 Å from its sites, and 4% of the way to the monoclinic phase."]}, "run_times": ["one phase's search with PET-MAD, and its r²SCAN+rVV10 relaxations in our DFT code, 5 runs (96 atoms): 191 to 405 s each on 4 vCPUs (AMD EPYC).", "one phase's search with PET-MAD, and its r²SCAN+rVV10 relaxations in our DFT code, 5 runs (96 atoms): 158 to 562 s each on 8 vCPUs (AMD EPYC).", "r²SCAN+rVV10 single points in our DFT code with a vacancy on each distinct site, and relaxations with steps from PET-MAD, 10 runs (94 to 95 atoms): 1,628 to 3,683 s each on 8 vCPUs (AMD EPYC).", "tighter r²SCAN+rVV10 relaxations of the phases in our DFT code, 5 runs (94 atoms): 159 to 728 s each on 8 vCPUs (AMD EPYC, Intel Xeon).", "r²SCAN+rVV10 single points in our DFT code, with a search for lower electronic states and Bader charges (94 atoms): 2,721 s on 16 vCPUs (AMD EPYC).", "the phases, bands and saddle relaxed again in r²SCAN, in our DFT code, with steps from PET-MAD (94 atoms): 5,092 s on 8 vCPUs (AMD EPYC).", "tighter r²SCAN relaxations of the phases in our DFT code (94 atoms): 910 s on 8 vCPUs (AMD EPYC).", "r²SCAN single points in our DFT code, with a search for lower electronic states (94 atoms): 920 s on 16 vCPUs (Intel Xeon Platinum 8488C).", "the phases, bands and saddle relaxed again in PBEsol, in our DFT code, with steps from PET-MAD (94 atoms): 3,303 s on 8 vCPUs (AMD EPYC).", "tighter PBEsol relaxations of the phases in our DFT code (94 atoms): 261 s on 8 vCPUs (AMD EPYC).", "PBEsol single points in our DFT code, with a search for lower electronic states (94 atoms): 130 s on 16 vCPUs (AMD EPYC).", "the phases, bands and saddle relaxed again in LDA, in our DFT code, with steps from PET-MAD (94 atoms): 3,931 s on 8 vCPUs (AMD EPYC).", "tighter LDA relaxations of the phases in our DFT code (94 atoms): 362 s on 8 vCPUs (Intel Xeon).", "LDA single points in our DFT code, with a search for lower electronic states (94 atoms): 153 s on 16 vCPUs (Intel Xeon).", "HSE06 single points in our DFT code, with a search for lower electronic states (94 atoms): 262 s on one H200."]}